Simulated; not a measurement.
{"formula": "Y6Zn2In", "space_group": "Immm", "property": "plasma frequency and Fermi velocity", "method": {"name": "r²SCAN", "program": "The DFT code and BoltzTraP2 26.3.1", "known_error": "In our tests on 28 metals, its plasma frequencies missed the measured ones by 13% in the median and were mostly too high, most of all in the magnets Fe and FeSn, at 1.7 and 2.6 times the measured."}, "notes": ["BoltzTraP2 interpolated the bands from 512 irreducible k-points. The sums over the Fermi surface are at 300 K, without spin–orbit coupling. The plasma frequency is Drude's, unscreened. All electrons are taken to have one mean free path λ, which isn't calculated. Correlations that make electrons heavier are left out."], "values": {"plasma_frequency_eV": 1.56, "rms_fermi_velocity_1e5_m_per_s": 1.81, "resistivity_times_mean_free_path_1e-16_ohm_m2": 39.5, "lowest_plasma_frequency_eV": 1.22, "highest_plasma_frequency_eV": 1.71, "resistivity_times_mean_free_path_along_best_axis_1e-16_ohm_m2": 32.0, "resistivity_times_mean_free_path_along_worst_axis_1e-16_ohm_m2": 58.5}, "structure": {"cell": {"a": 9.812, "b": 9.726, "c": 10.427}, "sites": [["Y", "8l", 0, 0.204, 0.1822], ["Y", "8m", 0.2978, 0, 0.236], ["Y", "8n", 0.3149, 0.2791, 0], ["Zn", "4e", 0.1405, 0, 0], ["Zn", "4i", 0, 0, 0.3801], ["In", "2b", 0, 0.5, 0.5], ["In", "2d", 0.5, 0, 0.5]], "relaxed_in": "r²SCAN", "starting_structure": "a calculated one from the Alexandria database"}, "ground_state": {"method": "r²SCAN", "program": "dft", "energy_above_hull_meV_per_atom": 19, "magnetic_order": "none"}, "notes_on_the_results": {"notes": ["The plasma frequency is 1.71 eV along c, 1.69 along a and 1.22 along b, with a root mean square of 1.56. On their own k-mesh, these sums have 0.78 states per eV and atom at the Fermi level.", "The resistivity times λ is 32.0 × 10⁻¹⁶ Ω m² along a, 36.3 along c and 58.5 along b, with a harmonic mean of 39.5."]}, "run_times": {"this_property": ["r²SCAN single point with band energies, 7 runs (18 atoms, 96 k-points): from 14 s (bands at 38 k-points) to 91 s (bands at 512 k-points) on 16 vCPUs (AMD EPYC), summing to 5.6 min.", "BoltzTraP2, band interpolation and Boltzmann transport, 4 runs (18 atoms, 12 bands): from 3 s (38 irreducible k-points) to 4 s (512 irreducible k-points) on 4 vCPUs (AMD EPYC), summing to 14 s.", "Together these used 90 vCPU-minutes."]}}